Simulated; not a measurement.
{"property": "core-level binding energies and their shifts (XPS)", "surface": "bare RuAl(110)", "species": "Pt(MeCp)Me3 (trimethyl(methylcyclopentadienyl)platinum), adsorbed whole. Its Pt is bonded to 1 Al and 2 Ru of the surface; 5 of its C are each bonded to 1 Ru of the surface; 1 of its H is bonded to 1 Ru of the surface; 1 of its C is bonded to 1 Al of the surface. Within the adsorbate 4 Pt–C bonds opened.", "structure_from": "r²SCAN+rVV10 in our DFT code relaxed it, after a search with a learned potential. It's the lowest structure found in which the adsorbate stays whole, but the search also met a lower product of a reaction. In that functional it lies at -2.79 eV from the clean slab and the free adsorbate.", "series": ["Core levels after adsorption of Pt(MeCp)Me3 on bare silicides and aluminides, changing the compound"], "slab": "The slab was cut from the bulk crystal, with 4 atomic layers. The lowest 2 are held at the bulk's places. Here its cell has 32 Ru, 32 Al, Pt, 9 C and 16 H in all, on 1.00 nm², which makes 1.00 of the added species per nm².", "definition": "A binding energy is the energy that takes one electron out of that atom's core shell, with the other electrons relaxed and the nuclei held, as in the main line of an X-ray photoelectron spectrum (XPS). It counts from the Fermi level. For a shift from a gas, the clean face's work function is added. A shift is this line less the other, so that a positive one is a higher binding energy. Its initial-state part is the change in the depth of the shell's Kohn–Sham level without a hole, and its final-state part is the rest, which is negative where the hole is better screened. Satellites, multiplets and vibrations are left out.", "method": "Plane-wave PAW DFT in VASP 6.6.1, in r²SCAN, RPBE and PBEsol, all on that one structure, with a cutoff of 450 eV, real-space projectors, Gaussian smearing of 0.15 eV, a Γ-centred 3×3 mesh, and the Coulomb kernel cut off across the vacuum. The PAW files are Ru, Al_GW, Pt, C and H. Each energy is the difference of two self-consistent total energies, with and without the hole (ΔSCF). The hole is spherical and has no spin, and the rest of the core is frozen. The runs have no spin. The electron goes to the Fermi level. Our own classical correction, for a charge and its mirror image with the calculated dipole, takes out the repulsion of the hole's periodic images. Charges are Bader's, from critic2, and count the hole's own. They're only a rough guide to a shift, since a hole makes its atom's basin swell, and the border between two atoms of one element moves easily. So a species' gain of Bader electrons overstates what the hole draws from the slab, most of all where its atom is bonded to the surface. A bond here is a distance within about 0.4 Å of the sum of two covalent radii.", "scale": "The calculation gives only differences, so each functional is made to match one measured line of each element, which no shift depends on: Pt 4f7/2 at 71.07 eV from the Fermi level in platinum (as given by NIST Technical Note 1289); C 1s at 290.84 eV in CH4 gas (as given by Wang and Chong, 2025); Ru 3d5/2 at 280 eV from the Fermi level in ruthenium (as given by the X-Ray Data Booklet); Al 2p3/2 at 72.7 eV from the Fermi level in aluminium (as given by Preobrajenski et al., 2021).", "known_errors": "Our lab check was on faces of metals, clean and with atoms or small molecules. r²SCAN missed 19 measured shifts of the substrate's own top atoms by 0.07 eV on average, or 20% of their mean size (RPBE by 0.06 eV and PBEsol by 0.06 eV), and by 0.1 at most, and had the right sign in 15 of the 15 of 0.2 eV or more. It missed 34 binding energies by 0.20 eV on average, or 0.05% (RPBE by 0.26 eV and PBEsol by 0.27 eV), and by 0.7 at most. In a change of those from one species or surface to another it missed by 0.29 eV, or 23% of the changes' mean size. That met our own marks. It had no case like this one, with such a species on this sort of substrate, so these values' errors may be larger. A transition metal's own line in a compound is less sure: r²SCAN missed 6 measured shifts of Ti, Cr, Fe and Co between gases by 0.45 eV on average, or 18% (HSE06 by 0.30 eV). The scale of Pt, Ru and Al is set in a metallic crystal, and carries over to other materials less well. On such scales r²SCAN's binding energies of gases were off from measurements by -0.1 to +0.1 eV for Sn, -1.2 to -0.3 eV for Ti, -1.1 to -0.3 eV for Cr, +0.3 to +0.4 eV for Fe and +0.2 to +0.9 eV for Co (at most 0.3%), and no other element was tested. A distance between such a line and another element's has that error too, and shifts between like compounds should be surer. On the molecules by which we chose the PAW files, r²SCAN's shifts differed on average from those of all-electron PySCF, whose whole core relaxes, by 0.03 eV for Pt (2%; 3 molecules; 0.05 eV in the final-state part alone), 0.05 eV for C (1%; 10 molecules; 0.03 eV in the final-state part alone), 0.34 eV for Ru (5%; 3 molecules; 0.07 eV in the final-state part alone) and 0.15 eV for Al (6%; 6 molecules; 0.09 eV in the final-state part alone). In tests on Al, Cu or Ru, a line moved by 0.02 eV on average and 0.07 at most with the holes twice as far apart, at the same coverage (6 holes, in PBEsol); by 0.01 eV on average and 0.02 at most with a finer k-mesh (6 holes, in PBEsol); by 0.04 eV on average and 0.14 at most with a cutoff of 600 eV and exact projectors (6 holes, in r²SCAN). At the top of a tall species the holes' distance moved one by 0.11 eV. No thicker slab of a metal was tested. No shift of a surface species from a free molecule was checked against measurements, and such a one also has the error of the face's vacuum level. The lines are for this coverage, and include the field of the species in the other cells. In three PBEsol tests outside metals, a quarter of the coverage moved a line by 0.14 to 0.37 eV, or 14 to 27% of the species' change to the vacuum level. A line also depends on its structure: bonds 0.02 Å shorter moved one molecule's Hf 4f by 0.22 eV.", "doubts_on_the_structure": ["It counts as whole, but has 4 Pt–C bonds stretched by over 18%, and so has gone part of the way to a reaction."], "substrate": {"about": "Its own lines are of a hole in a supercell of 128 atoms of the bulk crystal, at the slab's calculated lattice. The scales' crystals have lattices of their own, so even a pure metal's line can differ a little from the one that sets its scale.", "binding_energy_eV": {"Ru 3d5/2": {"r²SCAN": 278.67, "RPBE": 278.71, "PBEsol": 278.68}, "Al 2p3/2": {"r²SCAN": 71.62, "RPBE": 71.71, "PBEsol": 71.67}}, "clean_face's_work_function_eV": {"r²SCAN": 4.75, "RPBE": 4.58, "PBEsol": 4.8}, "work_function_with_the_species_in_r²SCAN_eV": 4.01}, "lines": [{"line": "Pt 4f7/2", "atom": "Pt1", "which_is": "Pt in Pt(MeCp)Me3, bonded to 4 C, and to 2 Ru and Al of the surface", "atoms_like_it_with_itself": 1, "bond_lengths_ang": {"C": [2.09, 2.09, 2.13, 2.28], "surface Ru": [2.57, 2.86], "surface Al": [2.73]}, "height_over_the_clean_face's_outermost_heavy_atom_ang": 2.3, "binding_energy_eV": {"r²SCAN": 72.42, "RPBE": 72.26, "PBEsol": 72.19}, "shifts": [{"from": "free Pt(MeCp)Me3's Pt bonded to 8 C", "eV": {"r²SCAN": -1.83, "RPBE": -1.89, "PBEsol": -1.72}, "initial-state_part_in_r²SCAN_eV": 1.04, "final-state_part_in_r²SCAN_eV": -2.87}], "in_r²SCAN": {"bader_charge_without_and_with_the_hole_e": [0.11, 0.12], "species'_gain_of_bader_electrons_with_the_hole": 0.82, "correction_for_the_hole's_images_already_included_eV": 0.0}}, {"line": "C 1s", "atom": "C2", "which_is": "C in Pt(MeCp)Me3, bonded to H and 2 C, and to Ru of the surface", "atoms_like_it_with_itself": 3, "bond_lengths_ang": {"H": [1.09], "C": [1.44, 1.48], "surface Ru": [2.22]}, "height_over_the_clean_face's_outermost_heavy_atom_ang": 2.1, "binding_energy_eV": {"r²SCAN": 283.81, "RPBE": 283.87, "PBEsol": 283.98}, "shifts": [{"from": "free Pt(MeCp)Me3's C bonded to H, 2 C and Pt (the one at 289.97 eV in r²SCAN, 1.43, 1.43 and 2.33 Å from its heavy neighbours)", "eV": {"RPBE": -1.46, "PBEsol": -1.31}, "initial-state_part_in_r²SCAN_eV": 0.91, "final-state_part_in_r²SCAN_eV": -2.32}], "in_r²SCAN": {"bader_charge_without_and_with_the_hole_e": [-0.22, -1.2], "species'_gain_of_bader_electrons_with_the_hole": 0.86, "range_of_the_like_atoms'_initial-state_shifts_from_this_one_eV": [-0.2, 0.07], "correction_for_the_hole's_images_already_included_eV": 0.0}}, {"line": "C 1s", "atom": "C3", "which_is": "C in Pt(MeCp)Me3, bonded to 3 C, and to Ru of the surface", "atoms_like_it_with_itself": 1, "bond_lengths_ang": {"C": [1.44, 1.51, 1.54], "surface Ru": [2.22]}, "height_over_the_clean_face's_outermost_heavy_atom_ang": 2.2, "binding_energy_eV": {"r²SCAN": 283.98, "RPBE": 284.04, "PBEsol": 284.2}, "shifts": [{"from": "free Pt(MeCp)Me3's C bonded to 3 C and Pt", "eV": {"r²SCAN": -1.81, "RPBE": -1.83, "PBEsol": -1.68}, "initial-state_part_in_r²SCAN_eV": 0.61, "final-state_part_in_r²SCAN_eV": -2.42}], "in_r²SCAN": {"bader_charge_without_and_with_the_hole_e": [-0.12, -1.09], "species'_gain_of_bader_electrons_with_the_hole": 0.88, "correction_for_the_hole's_images_already_included_eV": -0.01}}, {"line": "C 1s", "atom": "C4", "which_is": "C in Pt(MeCp)Me3, bonded to H, 2 C and Pt, and to Al of the surface", "atoms_like_it_with_itself": 1, "bond_lengths_ang": {"H": [1.11], "C": [1.52, 1.54], "Pt": [2.28], "surface Al": [2.3]}, "height_over_the_clean_face's_outermost_heavy_atom_ang": 2.4, "binding_energy_eV": {"r²SCAN": 283.65, "RPBE": 283.73, "PBEsol": 283.86}, "shifts": [{"from": "free Pt(MeCp)Me3's C bonded to H, 2 C and Pt (the one at 290.01 eV in r²SCAN, 1.42, 1.43 and 2.33 Å from its heavy neighbours)", "eV": {"r²SCAN": -1.62, "RPBE": -1.64, "PBEsol": -1.48}, "initial-state_part_in_r²SCAN_eV": 0.79, "final-state_part_in_r²SCAN_eV": -2.41}], "in_r²SCAN": {"bader_charge_without_and_with_the_hole_e": [-0.38, -1.14], "species'_gain_of_bader_electrons_with_the_hole": 0.78, "correction_for_the_hole's_images_already_included_eV": -0.01}}, {"line": "C 1s", "atom": "C5", "which_is": "C in Pt(MeCp)Me3, bonded to 3 H and Pt, and to Ru of the surface", "atoms_like_it_with_itself": 1, "bond_lengths_ang": {"H": [1.09, 1.09, 1.2], "Pt": [2.13], "surface Ru": [2.23]}, "height_over_the_clean_face's_outermost_heavy_atom_ang": 2.5, "binding_energy_eV": {"r²SCAN": 283.67, "RPBE": 283.73, "PBEsol": 283.8}, "shifts": [{"from": "free Pt(MeCp)Me3's C bonded to 3 H and Pt", "eV": {"r²SCAN": -0.9, "RPBE": -0.98, "PBEsol": -0.82}, "initial-state_part_in_r²SCAN_eV": 1.85, "final-state_part_in_r²SCAN_eV": -2.75}], "in_r²SCAN": {"bader_charge_without_and_with_the_hole_e": [-0.29, -1.1], "species'_gain_of_bader_electrons_with_the_hole": 0.78, "correction_for_the_hole's_images_already_included_eV": -0.01}}, {"line": "C 1s", "atom": "C6", "which_is": "C in Pt(MeCp)Me3, bonded to 3 H and Pt", "atoms_like_it_with_itself": 2, "bond_lengths_ang": {"H": [1.09, 1.09, 1.1], "Pt": [2.09]}, "height_over_the_clean_face's_outermost_heavy_atom_ang": 3.2, "binding_energy_eV": {"r²SCAN": 283.21, "RPBE": 283.28, "PBEsol": 283.33}, "shifts": [{"from": "free Pt(MeCp)Me3's C bonded to 3 H and Pt", "eV": {"r²SCAN": -1.3, "RPBE": -1.38, "PBEsol": -1.24}, "initial-state_part_in_r²SCAN_eV": 0.76, "final-state_part_in_r²SCAN_eV": -2.06}], "in_r²SCAN": {"bader_charge_without_and_with_the_hole_e": [-0.16, -1.09], "species'_gain_of_bader_electrons_with_the_hole": 0.69, "correction_for_the_hole's_images_already_included_eV": -0.04}}, {"line": "C 1s", "atom": "C7", "which_is": "C in Pt(MeCp)Me3, bonded to 3 H and C", "atoms_like_it_with_itself": 1, "bond_lengths_ang": {"H": [1.09, 1.09, 1.1], "C": [1.51]}, "height_over_the_clean_face's_outermost_heavy_atom_ang": 3.0, "binding_energy_eV": {"r²SCAN": 284.46, "RPBE": 284.47, "PBEsol": 284.45}, "shifts": [{"from": "free Pt(MeCp)Me3's C bonded to 3 H and C", "eV": {"r²SCAN": -1.61, "RPBE": -1.68, "PBEsol": -1.55}, "initial-state_part_in_r²SCAN_eV": 0.52, "final-state_part_in_r²SCAN_eV": -2.13}], "in_r²SCAN": {"bader_charge_without_and_with_the_hole_e": [-0.02, -1.13], "species'_gain_of_bader_electrons_with_the_hole": 0.67, "correction_for_the_hole's_images_already_included_eV": -0.04}}, {"line": "Ru 3d5/2", "atom": "Ru8", "which_is": "surface Ru bonded to H, 6 Al and 4 Ru, and to C and Pt of the species", "atoms_like_it_with_itself": 1, "bond_lengths_ang": {"H": [1.82], "Al": [2.56, 2.6, 2.62, 2.64, 2.74, 2.77], "Ru": [2.91, 3.07, 3.13, 3.15], "species C": [2.23], "species Pt": [2.86]}, "height_over_the_clean_face's_outermost_heavy_atom_ang": 0.3, "binding_energy_eV": {"r²SCAN": 279.02, "RPBE": 279.04, "PBEsol": 279.03}, "shifts": [{"from": "the substrate's own line", "eV": {"r²SCAN": 0.36, "RPBE": 0.33, "PBEsol": 0.34}, "initial-state_part_in_r²SCAN_eV": 0.49, "final-state_part_in_r²SCAN_eV": -0.13}], "in_r²SCAN": {"bader_charge_without_and_with_the_hole_e": [-1.34, -1.24], "correction_for_the_hole's_images_already_included_eV": 0.0}}, {"line": "Al 2p3/2", "atom": "Al9", "which_is": "surface Al bonded to 6 Ru and 2 Al, and to C and Pt of the species", "atoms_like_it_with_itself": 1, "bond_lengths_ang": {"Ru": [2.57, 2.62, 2.64, 2.65, 2.67, 2.7], "Al": [2.94, 3.0], "species C": [2.3], "species Pt": [2.73]}, "height_over_the_clean_face's_outermost_heavy_atom_ang": 0.2, "binding_energy_eV": {"r²SCAN": 72.49, "RPBE": 72.54, "PBEsol": 72.5}, "shifts": [{"from": "the substrate's own line", "eV": {"r²SCAN": 0.87, "RPBE": 0.83, "PBEsol": 0.83}, "initial-state_part_in_r²SCAN_eV": 0.94, "final-state_part_in_r²SCAN_eV": -0.07}], "in_r²SCAN": {"bader_charge_without_and_with_the_hole_e": [1.95, 0.65], "correction_for_the_hole's_images_already_included_eV": 0.0}}, {"line": "Ru 3d5/2", "atom": "Ru10", "which_is": "surface Ru bonded to 6 Al and 4 Ru, and to 2 C of the species", "atoms_like_it_with_itself": 2, "bond_lengths_ang": {"Al": [2.52, 2.56, 2.6, 2.61, 2.62, 2.65], "Ru": [2.98, 3.02, 3.03, 3.05], "species C": [2.18, 2.25]}, "height_over_the_clean_face's_outermost_heavy_atom_ang": 0.1, "binding_energy_eV": {"r²SCAN": 278.86, "RPBE": 278.9, "PBEsol": 278.87}, "shifts": [{"from": "the substrate's own line", "eV": {"r²SCAN": 0.2, "RPBE": 0.19, "PBEsol": 0.18}, "initial-state_part_in_r²SCAN_eV": 0.14, "final-state_part_in_r²SCAN_eV": 0.06}], "in_r²SCAN": {"bader_charge_without_and_with_the_hole_e": [-1.51, -1.43], "correction_for_the_hole's_images_already_included_eV": 0.0}}, {"line": "Ru 3d5/2", "atom": "Ru11", "which_is": "surface Ru bonded to 6 Al and 4 Ru, and to Pt of the species", "atoms_like_it_with_itself": 1, "bond_lengths_ang": {"Al": [2.54, 2.56, 2.59, 2.6, 2.6, 2.65], "Ru": [2.92, 2.95, 2.96, 3.07], "species Pt": [2.57]}, "height_over_the_clean_face's_outermost_heavy_atom_ang": 0.0, "binding_energy_eV": {"r²SCAN": 278.75, "RPBE": 278.79, "PBEsol": 278.78}, "shifts": [{"from": "the substrate's own line", "eV": {"r²SCAN": 0.09, "RPBE": 0.08, "PBEsol": 0.1}, "initial-state_part_in_r²SCAN_eV": 0.25, "final-state_part_in_r²SCAN_eV": -0.16}], "in_r²SCAN": {"bader_charge_without_and_with_the_hole_e": [-1.58, -1.48], "correction_for_the_hole's_images_already_included_eV": 0.0}}], "agreement_of_the_functionals": {"shifts_whose_sign_they_agree_on": 10, "shifts_whose_sign_they_disagree_on": 0, "other_shifts_within_0.1_eV_of_zero_in_one_or_more": 1, "their_mean_span": "0.11 eV, or 10% of the shifts' mean size"}, "clean_face's_top_atoms'_binding_energies_in_r²SCAN_eV": ["Ru bonded to 6 Al and 4 Ru, 0.0 Å deep: 278.53", "Al bonded to 6 Ru and 4 Al, 0.0 Å deep: 71.71", "Al bonded to 8 Ru and 6 Al, 2.1 Å deep: 71.68", "Ru bonded to 8 Al and 6 Ru, 2.1 Å deep: 278.81"], "structure": {"about": "In Å, with z along the outward normal. The atoms with lines are numbered, and the rest of the species and the slab's nearest atoms follow.", "cell_ang": [[11.907, 0.0, 0.0], [-5.954, 8.42, 0.0], [0.0, 0.0, 21.0]], "atoms": ["Pt1 0.00 0.00 0.00", "C2 -1.17 4.48 -0.21", "C3 -1.59 3.10 -0.11", "C4 -0.34 2.25 0.14", "C5 -2.06 -0.51 0.20", "C6 1.87 0.34 0.88", "C7 -2.83 2.80 0.70", "Ru8 -1.96 -0.46 -2.03", "Al9 -0.45 1.70 -2.08", "Ru10 1.09 3.82 -2.19", "Ru11 1.10 -0.45 -2.29", "C 0.81 3.21 -0.11", "C 0.31 4.54 -0.21", "H -1.75 5.28 0.25", "H -2.57 2.70 1.76", "H -3.34 1.88 0.40", "H -3.56 3.61 0.60", "H -0.35 1.99 1.22", "H 1.76 3.03 0.38", "H 0.82 5.40 0.21", "H -2.35 0.20 0.97", "H -2.16 -1.53 0.59", "H -2.99 -0.33 -0.53", "H 1.62 0.52 1.93", "H 2.42 1.20 0.50", "H 2.52 -0.53 0.82", "C 0.34 -1.96 0.66", "H 0.20 -1.90 1.75", "H -0.38 -2.68 0.26", "H 1.35 -2.32 0.46", "Ru -1.92 3.81 -2.18", "Al 2.57 5.86 -2.36", "Al 2.55 -2.52 -2.35", "Al -0.44 -0.43 -4.34", "Al 2.54 1.71 -2.30", "Al 2.56 -0.41 -4.41", "Ru -4.86 -0.40 -2.31", "Al -0.43 -2.55 -2.35", "Al -0.42 5.92 -2.33", "Al -0.41 3.81 -4.33", "Al -3.38 1.72 -2.34", "Al 2.54 3.79 -4.41", "Ru -1.87 1.69 -4.34", "Ru 1.03 1.68 -4.33", "Al -3.38 -0.40 -4.38", "Ru 4.02 -0.40 -2.32", "Ru 1.07 -2.51 -4.41", "Ru 4.07 3.78 -2.33", "Ru 1.06 5.92 -4.40", "Ru -1.91 -2.51 -4.40", "Ru 1.06 -4.63 -2.33"]}, "run_times": ["the ground state of a slab in VASP, in PBEsol and then RPBE and then r²SCAN (90 atoms): 1,051 s on 16 vCPUs (AMD EPYC).", "a core hole of a slab in VASP, in PBEsol and then RPBE and then r²SCAN, 11 runs (90 atoms): 776 to 1,493 s each on 16 vCPUs (AMD EPYC, Intel Xeon)."]}